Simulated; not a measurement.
{"formula": "CrVO4", "space_group": "C2/m", "property": "band gap and magnetic moments under pressure", "method": {"name": "r²SCAN+U (U = 1 eV on Cr and 1 eV on V), from cells of slightly less and more volume with the shape and atoms relaxed, at 0 K", "program": "dft", "known_error": "In our tests of r²SCAN on nine mostly stiff crystals without moments, the gap's dE/d ln V was on average 1.0 eV from the measured one and its dE/dP 7 meV per GPa, though a soft crystal's error per GPa can be many times that, and those tests say nothing of a magnet's slopes."}, "notes": ["The remaining notes are on the crystal's structure and ground state.", "A real form can lie above another if it is made at high pressure or temperature. DFT can also misrank two forms, as r²SCAN puts rutile above anatase, and hcp Co above bcc.", "In our tests on oxides, the gap in r²SCAN with a U missed measured ones by 0.5 eV on average, and was about as often too wide as too narrow.", "r²SCAN+U can choose the wrong magnetic order, or give one to a crystal that really has none."], "values": {"gap_slope_with_pressure_meV_per_GPa": -15.7, "gap_slope_with_log_volume_eV": 2.53, "least_direct_gap_slope_with_log_volume_eV": 2.17, "log_moment_slope_with_log_volume": 0.22, "hydrostatic_bulk_modulus_GPa": 161}, "measured": ["Measured on CrVO4 (CrVO4-type, Cmcm): bulk modulus 63 GPa.", "Measured on CrVO4 (phase II): pressure slope of the gap 1.9 meV/GPa (optical absorption)."], "structure": {"cell": {"a": 9.802, "b": 8.846, "c": 6.821, "beta": 107.36}, "sites": [["Cr", "4g", 0, 0.1796, 0], ["Cr", "4i", 0.2024, 0, 0.3575], ["V", "4h", 0, 0.2514, 0.5], ["V", "4i", 0.2743, 0, 0.8986], ["O", "4i", 0.1395, 0, 0.0408], ["O", "4i", 0.2069, 0, 0.6401], ["O", "8j", 0.0456, 0.153, 0.2996], ["O", "8j", 0.1347, 0.3402, 0.0274], ["O", "8j", 0.1447, 0.3535, 0.6107]], "relaxed_in": "r²SCAN+U (U = 1 eV on Cr and 1 eV on V)", "starting_structure": "a measured one from the Crystallography Open Database"}, "ground_state": {"method": "r²SCAN+U", "program": "dft", "energy_above_hull_meV_per_atom": 12, "band_gap_eV": 2.41, "magnetic_order": "antiferromagnetic"}, "notes_on_the_results": {"notes": ["With 2% less and more volume (steps of 0.02 in ln V), and the shape and atoms relaxed, in the same magnetic order, the pressure changes by +3.37 and −3.09 GPa, which is a bulk modulus of 161 GPa. Each 1% of volume changes a by 0.34%, b by 0.37% and c by 0.24%, and the angles too.", "The r²SCAN+U gap changes by −54 meV when squeezed and by +47 meV when stretched, so dE/d ln V is 2.53 eV and dE/dP is −15.7 meV per GPa.", "The least direct gap changes by −45 meV when squeezed and by +42 meV when stretched, so its dE/d ln V is 2.17 eV and its dE/dP is −13.5 meV per GPa.", "The integral of the spin density's size, which is 0.52 μB per atom, changes by −0.43% when squeezed and by +0.44% when stretched, so d ln m/d ln V is 0.22.", "The remaining notes are on the crystal's structure and ground state.", "The crystal lies 12 meV per atom above another structure of this formula, a measured one (COD 1537316) in space group Cmcm."]}, "run_times": {"this_property": ["r²SCAN+U relaxation in a fixed cell, 7 runs (48 atoms, 72 k-points, spin-polarised): from 66 s (2 steps) to 2.7 min (5 steps) on 16 vCPUs (AMD EPYC), summing to 14 min.", "r²SCAN+U single point with band energies, 3 runs (48 atoms, 72 k-points, spin-polarised): from 76 s to 83 s (both of those: bands at 44 k-points) on 16 vCPUs (AMD EPYC), summing to 4.0 min.", "Together these used 4.9 vCPU-hours."]}}